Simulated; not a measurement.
{"reaction": "[ZnH(NEtMe)]2 → 2 ZnH(NEtMe)", "what": "Splitting the dimer of (ethylmethylamido)hydridozinc, in the gas", "ligands": {"NEtMe": "ethylmethylamido"}, "about": "Each species is calculated as one uncharged molecule in vacuum, in its lowest form found, whatever its form in a real solid, liquid or vapour. Molecules are chosen to fill series, and some have never been made.", "series": ["Splitting the dimer of Zn(NEtMe)Z, in the gas", "Splitting the dimer of ZnHZ, in the gas"], "method": {"program": "The DFT code, in Gaussian basis sets, with all electrons and scalar relativity (X2C).", "structures": "Shapes, conformers and spins were searched with the learned potential OrbMol-v2. The lowest few of each spin were then relaxed in PBE0-D3(BJ), which also gave the harmonic vibrations. That used x2c-TZVPPall on C and H, and the energies' basis on other atoms.", "energies": "Single points on those structures, each with a search for lower electronic states, in x2c-TZVPPall (quadruple zeta from K on) with added diffuse functions, and with no counterpoise correction. Open shells are unrestricted, and so is a singlet where that lowers it. Each species has the spin that is lowest in ωB97M-V, which is the main method. ωB97M(2) is a double hybrid.", "CCSD(T)": "On restricted Hartree–Fock orbitals, in x2c-TZVPPall, plus MP2's change on going to x2c-QZVPPall with added diffuse functions. Hf to Hg instead have cc-pwCVTZ-PP and cc-pwCVQZ-PP, with core potentials. The valence is correlated, with any shells just under it, and the rest is frozen. It isn't extrapolated to a complete basis.", "thermal_terms": "An ideal gas at 1 bar, of rigid rotors with PBE0-D3(BJ)'s unscaled harmonic vibrations. The entropy of modes under about 100 cm⁻¹ is damped by Grimme's formula. Only one conformer counts, so entropies and free energies of floppy molecules are rough. All the methods share these terms, and the spin–orbit shift.", "charges_and_bond_orders": "Intrinsic charges and spin populations come from the DFT code's own form of intrinsic atomic orbitals, and bond orders are Wiberg–Mayer indices in similar orbitals.", "spin_orbit_coupling": "Only degenerate radicals' first-order lowering is counted, from their PBE0 orbitals, or for a free atom from the DFT code's built-in PBE atom."}, "check_against_measurements": "This reaction counts as unchecked, as the check had too few cases like it. On 20 measured enthalpies of splitting dimers (halides of Li, Na, K, Al, Ga, In, Sn and Fe, and Al2Me6), ωB97M-V is off by a mean of 5 kJ/mol (3.1%), and passes the marks that were set beforehand.", "check_of_the_search": "Of 139 random reactions that were searched again, with 2.5 times the effort and other random starts, 0 of 263 species and 2 of 32 saddles came out over 4 kJ/mol lower. The largest fall in a barrier was 41 kJ/mol (13%). The reaction enthalpies moved by a mean of 0.1 kJ/mol (0.04%). That leaves out 1 whose repeat hadn't ended.", "doubts": ["Some of these results are doubtful; see the notes after them."], "products_less_reactants": {"enthalpy_at_298_K_kJ_per_mol": {"ωB97M-V": 140.1, "PBE0-D3(BJ)": 137.9, "r²SCAN-D4": 139.1, "ωB97M(2)": 146.5, "CCSD(T)": 165.6}, "agreement": "The 5 values agree on its sign. They span 28 kJ/mol, or 20% of ωB97M-V's.", "its_parts_kJ_per_mol": {"ωB97M-V electronic energy": 144.1, "spin–orbit shift": 0.0, "PBE0-D3(BJ) zero-point energy": -3.9, "heating to 298 K": -0.1}, "PBE0-D3(BJ)_entropy_at_298_K_J_per_mol_K": 202, "ωB97M-V_Gibbs_energy_at_1_bar_kJ_per_mol": {"298 K": 80, "500 K": 38, "700 K": -2}, "D3(BJ)_dispersion's_part_of_PBE0's_value_kJ_per_mol": 28.4}, "ceilings_on_the_rate": {"method": "A rough ceiling, as no path was searched: the equilibrium constant, times the rate at which the two products would rejoin if every collision of hard spheres 5 Å across did so, and at most kT/h. A barrier to rejoining, a change of spin or the need to line up makes the real rate lower, perhaps by powers of ten. It's the forward rate alone, in the high-pressure limit, so a small molecule at a reactor's pressure can be far slower, and a surface far faster. The rates aren't checked against measurements, and an error of 10 kJ/mol changes one 8-fold at 300 °C. The methods share their entropies, whose error can be tenfold too, and isn't in the spread.", "200 °C": {"log10_of_the_rate_per_s": {"ωB97M-V": 4.5, "PBE0-D3(BJ)": 4.8, "r²SCAN-D4": 4.7, "ωB97M(2)": 3.8, "CCSD(T)": 1.7}, "spread_across_methods_in_powers_of_ten": 3.1, "in_ωB97M-V": {"set_by": "the products' parting", "ΔH_kJ_per_mol": 137, "log10_of_the_prefactor_of_exp(−ΔH/RT)_per_s": 19.7}}, "300 °C": {"log10_of_the_rate_per_s": {"ωB97M-V": 7.2, "PBE0-D3(BJ)": 7.4, "r²SCAN-D4": 7.3, "ωB97M(2)": 6.6, "CCSD(T)": 4.9}, "spread_across_methods_in_powers_of_ten": 2.5, "in_ωB97M-V": {"set_by": "the products' parting", "ΔH_kJ_per_mol": 135, "log10_of_the_prefactor_of_exp(−ΔH/RT)_per_s": 19.5}}, "400 °C": {"log10_of_the_rate_per_s": {"ωB97M-V": 9.0, "PBE0-D3(BJ)": 9.2, "r²SCAN-D4": 9.1, "ωB97M(2)": 8.5, "CCSD(T)": 7.1}, "spread_across_methods_in_powers_of_ten": 2.2, "in_ωB97M-V": {"set_by": "the products' parting", "ΔH_kJ_per_mol": 134, "log10_of_the_prefactor_of_exp(−ΔH/RT)_per_s": 19.4}}}, "species": [{"species": "[ZnH(NEtMe)]2", "name": "(ethylmethylamido)hydridozinc dimer", "formula": "C6H18N2Zn2", "spin": "singlet", "starts_relaxed": {"by the learned potential": 64, "by DFT, until clearly higher": 1}, "in_PBE0-D3(BJ)": {"bonds_to_the_centre": [{"ligand": "H", "count": 2, "distances_Å": {"Zn–H": 1.538}, "bond_order": 0.6, "relaxed_force_constant_N_per_m": 206, "ligand's_intrinsic_charge_e": -0.51}, {"ligand": "NEtMe", "count": 2, "binds": "bridging", "distances_Å": {"Zn–N": [2.03, 2.03]}, "sum_of_those_bonds'_orders": 0.47, "ligand's_intrinsic_charge_e": -0.7}], "angles_degrees": {"H–Zn–N": [135], "N–Zn–N": [90]}, "distance_between_the_centres_Å": 2.868, "bond_order_between_the_centres": 0.0, "centre's_charge_e": {"intrinsic": 1.21, "Bader": 0.93}, "dipole_moment_D": 0.0, "highest_filled_level_eV": -6.36, "orbital_gap_eV": 5.8, "zero_point_energy_kJ_per_mol": 613.3, "entropy_at_298_K_J_per_mol_K": 510, "strongest_harmonic_infrared_bands_[cm⁻¹,km/mol]": [[432, 119], [444, 283], [1877, 407], [2970, 141], [2981, 199]], "atoms_Å": "Zn 0.000 0.000 0.000; H 1.297 -0.617 -0.550; C 0.335 2.498 2.011; C -0.078 2.891 0.609; N -0.848 1.844 -0.045; C -1.221 2.271 -1.385; H 0.912 3.292 2.487; H 0.962 1.600 2.006; H -0.536 2.304 2.645; H -0.666 3.821 0.650; H 0.820 3.124 0.017; H -0.340 2.481 -2.006; H -1.834 3.183 -1.366; H -1.802 1.497 -1.893; Zn -2.420 1.142 1.031; H -3.717 1.759 1.581; C -2.757 -1.354 -0.980; C -2.345 -1.747 0.422; N -1.573 -0.702 1.075; C -1.203 -1.128 2.417; H -3.335 -2.148 -1.456; H -3.382 -0.455 -0.976; H -1.886 -1.162 -1.614; H -1.760 -2.678 0.382; H -3.244 -1.978 1.014; H -2.085 -1.335 3.036; H -0.593 -2.041 2.399; H -0.620 -0.355 2.924"}}, {"species": "ZnH(NEtMe)", "name": "(ethylmethylamido)hydridozinc", "formula": "C3H9NZn", "spin": "singlet", "starts_relaxed": {"by the learned potential": 32, "by DFT, until clearly higher": 1}, "in_PBE0-D3(BJ)": {"bonds_to_the_centre": [{"ligand": "H", "count": 1, "distances_Å": {"Zn–H": 1.503}, "bond_order": 0.64, "relaxed_force_constant_N_per_m": 238, "ligand's_intrinsic_charge_e": -0.46}, {"ligand": "NEtMe", "count": 1, "distances_Å": {"Zn–N": 1.807}, "bond_order": 0.44, "relaxed_force_constant_N_per_m": 344, "ligand's_intrinsic_charge_e": -0.71}], "angles_degrees": {"H–Zn–N": [178]}, "centre's_charge_e": {"intrinsic": 1.17, "Bader": 0.87}, "dipole_moment_D": 0.52, "highest_filled_level_eV": -5.71, "orbital_gap_eV": 5.33, "zero_point_energy_kJ_per_mol": 304.7, "entropy_at_298_K_J_per_mol_K": 356, "strongest_harmonic_infrared_bands_[cm⁻¹,km/mol]": [[517, 66], [1217, 72], [2016, 118], [2939, 81], [2953, 242]], "atoms_Å": "Zn 0.000 0.000 0.000; H 1.494 -0.161 0.048; C -1.665 1.950 1.570; C -2.549 1.107 0.676; N -1.798 0.155 -0.093; C -2.625 -0.654 -0.947; H -1.118 1.324 2.282; H -2.250 2.667 2.146; H -0.938 2.517 0.979; H -3.301 0.591 1.298; H -3.124 1.772 0.009; H -3.188 -0.046 -1.673; H -2.028 -1.368 -1.519; H -3.366 -1.234 -0.375"}}], "notes_on_the_results": {"doubts": ["ωB97M-V's reaction energy is 25 kJ/mol below CCSD(T)'s 170 (both electronic), so the main value is unsure."], "remarks": ["The dimer is bridged by 2 NEtMe."]}, "run_times": ["search over shapes, conformers and spins, with the learned potential OrbMol-v2, 2 runs (14 to 28 atoms): 59 to 266 s each on 4 vCPUs (AMD EPYC).", "PBE0-D3(BJ) relaxations and vibrations, in the DFT code (28 atoms): 314 s on 16 vCPUs (AMD EPYC).", "single points in four functionals, with PBE0's charges and bond orders, in the DFT code (28 atoms): 149 s on 16 vCPUs (AMD EPYC).", "PBE0-D3(BJ) relaxations and vibrations, in the DFT code (14 atoms): 154 s on 4 vCPUs (AMD EPYC).", "single points in four functionals, with PBE0's charges and bond orders, in the DFT code (14 atoms): 127 s on 4 vCPUs (AMD EPYC).", "CCSD(T) in a triple-zeta basis, and MP2 in a quadruple-zeta one, in the DFT code (28 atoms): 53 s on one H100.", "CCSD(T) in a triple-zeta basis, and MP2 in a quadruple-zeta one, in the DFT code (14 atoms): 65 s on 16 vCPUs (AMD EPYC)."]}